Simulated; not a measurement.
{"formula": "Sr6Ca3Ir", "space_group": "Cmcm", "property": "relaxed structure and formation energy", "method": {"name": "r²SCAN", "program": "our DFT code", "known_error": "On alloys and other crystals with few anions or none in our tests, it missed measured formation enthalpies by 0.05 eV per atom and volumes by 1.5% on average. Its competing phases and elements may have used any of our builds. Put on one zero, their energies agreed within 0.13 meV per atom in nine of ten, but about one magnetic run in fifty ended in another state."}, "notes": ["A learned potential took the relaxation's first steps, and DFT finished it. No distortion of lower symmetry was looked for, except any that an order of spins or orbitals brings, so the crystal may be unstable against one.", "The values with spin–orbit coupling rest on a further run, with no atom moved. All the others leave it out. In our tests on six compounds, our DFT code and VASP differed by 0.01 eV per atom on average in the coupling's effect on the formation energy.", "The hull is built from a list of measured and predicted phases of these elements, in the same method. Most of those were relaxed by a learned potential and then loosely by DFT, which in a few left the potential's cell as it was.", "In our tests the cohesive energies of 22 transition metals missed by 0.4 eV per atom on average, and a compound carries its elements' errors in proportion.", "The states at the Fermi level are averaged over about 0.1 eV.", "A label such as Sr1 counts that element's sites, in the structure's order.", "The formation energy is relative to fcc Sr (ferromagnetic in r²SCAN, unlike the real metal; the moments lower that metal by about 8 meV per Sr atom), fcc Ca and fcc Ir.", "Our list of phases has no other structure of this formula, so none was compared."], "structure": {"cell": {"a": 17.895, "b": 17.588, "c": 5.937}, "sites": [["Sr", "4c", 0, 0.0864, 0.25], ["Sr", "4c", 0, 0.7539, 0.25], ["Sr", "8g", 0.162, 0.2486, 0.25], ["Sr", "8g", 0.1644, 0.5816, 0.25], ["Ca", "4c", 0, 0.4096, 0.25], ["Ca", "8g", 0.1706, 0.922, 0.25], ["Ir", "4c", 0, 0.2535, 0.25]], "relaxed_in": "r²SCAN", "before_relaxation": {"source": "a calculated one from the Alexandria database", "space_group": "Cmcm", "cell": {"a": 17.717, "b": 17.43, "c": 5.956}, "sites": [["Sr", "4c", 0, 0.0845, 0.25], ["Sr", "4c", 0, 0.7548, 0.25], ["Sr", "8g", 0.164, 0.2483, 0.25], ["Sr", "8g", 0.1637, 0.5816, 0.25], ["Ca", "4c", 0, 0.4113, 0.25], ["Ca", "8g", 0.1712, 0.9223, 0.25], ["Ir", "4c", 0, 0.2533, 0.25]]}}, "values": {"formation_energy_eV_per_atom": -0.082, "energy_above_hull_meV_per_atom": 49, "cohesive_energy_eV_per_atom": 2.5, "band_gap_eV": 0.0, "states_at_fermi_level_per_eV_per_atom": 0.84, "unenhanced_sommerfeld_coefficient_mJ_per_K2_per_mol_of_atoms": 1.97, "density_g_per_cm3": 2.98, "volume_Å3_per_atom": 46.71, "magnetic_order": "none", "formation_energy_with_spin_orbit_eV_per_atom": -0.069, "band_gap_with_spin_orbit_eV": 0.0, "states_at_fermi_level_with_spin_orbit_per_eV_per_atom": 0.84, "dimensions_of_bonding": 3, "is_polar": false, "nearest_neighbours_Å": {"Ca–Ir": 2.74, "Sr–Ir": 2.9, "Ca–Ca": 4.04, "Sr–Ca": 4.05}, "neighbours": {"Sr1": "1 Ir at 2.94 Å, 6 Sr (2 at 4.07, 2 at 4.09 and 2 at 4.25 Å) and 6 Ca (2 at 4.21 and 4 at 4.26 Å)", "Sr2": "2 Ir at 2.97 Å (175° apart), 8 Sr (2 at 4.09, 4 at 4.15 and 2 at 4.22 Å) and 4 Ca (2 at 4.13 and 2 at 4.25 Å)", "Sr3": "1 Ir at 2.90 Å, 4 Ca (1 at 4.05, 2 at 4.22 and 1 at 4.28 Å) and 8 Sr at 4.07 to 4.33 Å", "Sr4": "6 Ca at 4.07 to 4.22 Å and 6 Sr at 4.13 to 4.27 Å [cuboctahedron]", "Ca1": "1 Ir at 2.74 Å and 10 Sr at 4.05 to 4.22 Å", "Ca2": "2 Ca at 4.04 Å and 10 Sr at 4.07 to 4.28 Å [cuboctahedron]", "Ir": "1 Ca at 2.74 Å and 5 Sr (2 at 2.90, 1 at 2.94 and 2 at 2.97 Å)"}, "energy_above_that_mixture_meV_per_atom": 49}, "notes_on_the_results": {"notes": ["No moments survive from a start with parallel spins."]}, "run_times": {"relaxation_and_ground_state": ["The learned potential PET-MAD, first guess at the structure, which DFT may not use (20 atoms): 8 s on 4 vCPUs (AMD EPYC).", "Our DFT code, r²SCAN single point, 2 runs (20 atoms): 47 s (40 k-points, light settings) and 2.8 min (12 k-points, spin-polarised) on 4 vCPUs (Intel Xeon).", "Our DFT code, r²SCAN single point (20 atoms, 40 k-points, spin-polarised, light settings): 49 s on 16 vCPUs (AMD EPYC).", "Our DFT code, r²SCAN relaxation, 2 runs (20 atoms): 20 s (96 k-points, 3 steps) and 32 s (63 k-points, 5 steps) on 16 vCPUs.", "Our DFT code, r²SCAN single point with band energies (20 atoms, 64 k-points, bands at 66 k-points): 22 s on 16 vCPUs (AMD EPYC).", "Our DFT code, r²SCAN single point with density of states (20 atoms, 45 k-points, 360-point k-mesh for the density of states): 21 s on 16 vCPUs (AMD EPYC).", "Our DFT code, r²SCAN+SOC single point with density of states (20 atoms, 45 k-points, 360-point k-mesh for the density of states): 3.7 min on 16 vCPUs (Intel Xeon).", "Together these used 1.9 vCPU-hours."]}}